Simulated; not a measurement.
{"formula": "Pd2Cu", "space_group": "P6_3/mmc", "property": "optical response and colour of a metal", "method": {"name": "r²SCAN", "program": "dft", "known_error": "In our tests on 21 metals, its reflectance near 633 nm missed the measured one by 4 percentage points in the median, but by 19 to 28 in copper, TiN and AuAl₂, and in an earlier test by 38 in VN."}, "notes": ["The spectrum is that of independent particles, without local fields or spin–orbit coupling. The free electrons' damping isn't calculated, but taken as 0.1 eV. The transitions between bands are smeared by 0.1 eV, and their lifetimes, which would smooth peaks and dips, are left out.", "A reflectance is a flat surface's at normal incidence, and the colour is that of its mirror reflection in daylight. They and ε are means over polarisations. The film is free-standing and has that mean ε, and the sunlight is AM1.5G. The sphere is far smaller than the wavelength, and a value for a range is a mean over photon energy.", "r²SCAN puts the filled d bands of Cu too high, so any transitions from them begin too low, in a true metal by some tenths of an eV.", "The lowest plasmon is taken as the first energy at which ε₁ rises through zero with an ε₂ under 2, or under 5 if that zero is sharp."], "caution": "The crystal's structure or ground state is in some doubt; see the notes after the results.", "structure": {"cell": {"a": 4.317, "c": 5.203}, "sites": [["Pd", "2a", 0, 0, 0], ["Pd", "2c", "1/3", "2/3", 0.25], ["Cu", "2d", "1/3", "2/3", 0.75]], "relaxed_in": "r²SCAN", "starting_structure": "a calculated one from the Open Quantum Materials Database"}, "values": {"unscreened_plasma_energy_of_free_electrons_eV": 4.33, "least_unscreened_plasma_energy_over_polarisations_eV": 3.49, "polarisation_of_plasmon_and_onset": "along c", "lowest_plasmon_eV": null, "interband_onset_eV": null, "reflectance_percent": {"450 nm": 58, "550 nm": 59, "633 nm": 62, "650 nm": 62}, "permittivity_at_633_nm": {"ε1": -7.8, "ε2": 19}, "interband_ε2": {"0.5 eV": 90, "0.75 eV": 56, "1 eV": 44, "1.25 eV": 32, "1.5 eV": 27, "2 eV": 19, "3 eV": 11, "5 eV": 5.3}, "plasmonic_quality_−ε1/ε2_at_633_nm": 0.41, "colour_CIELAB": {"L*": 82, "a*": 2, "b*": 2, "C*": 3}, "sunlight_absorbed_by_an_opaque_piece_percent": 34, "daylight_through_a_10_nm_film_percent": 25, "width_of_hyperbolic_range_eV": 0.0, "absorption_of_a_small_sphere_in_water_um2_per_um3": {"400 to 700 nm": 17, "700 to 1350 nm": 4.3}, "mean_interband_ε2_from_800_to_2500_nm": 46}, "ground_state": {"method": "r²SCAN", "program": "dft", "energy_above_hull_meV_per_atom": 67, "magnetic_order": "none"}, "notes_on_the_results": {"notes": ["The free electrons' plasma energy is 4.33 eV (3.5 across c and 5.6 along c). The plasmon is given for light polarised along c, where the crystal conducts best. That polarisation's ε₁ first rises through zero at 7.54 eV, but with an ε₂ of 2.4 that is too damped to count as a plasmon. With such a loss a zero counts only if its width is under a fifth of its energy, and this one's width is 4.15 eV. That polarisation has no plasmon up to 24 eV.", "For light polarised along c, the ε₂ of the transitions between bands is already over 1 at 0.3 eV, the lowest energy that is looked at, so no onset is given.", "The absorption of a small sphere of it in water has no strong, clear peak between 0.5 and 5 eV, but rises to 96 μm² per μm³ by 5 eV. The sphere's plasmon needs ε₁ near −3.5 and a small ε₂.", "From 6.94 eV to 7.54 eV, ε₁ is negative for one polarisation and positive for another. But to count as hyperbolic it has to be larger in size than ε₂ in both, and no such range is 0.05 eV wide. Within that stretch it comes nearest at 7.24 eV, where ε is 0.41 + 2.2i across c and −0.40 + 2.7i along c.", "The remaining notes are on the crystal's structure and ground state.", "Another structure of this formula, one from Alexandria in space group I4/mmm, lies 66 meV per atom below the crystal."]}, "run_times": {"this_property": ["r²SCAN single point with independent-particle optics (6 atoms, 900 k-points, 103 bands, k·p interpolation between the k-points): 99 s on 4 vCPUs (Intel Xeon)."]}}